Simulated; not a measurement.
{"formula": "Li2CdGeBr6", "space_group": "R3", "property": "spin–orbit splittings at the band edges", "method": {"name": "r²SCAN with spin–orbit coupling", "program": "dft", "known_error": "In our tests on 11 semiconductors with no atom heavier than tellurium, r²SCAN's split-off energies were typically 5% under the measured ones (in Carrier and Wei, arXiv:cond-mat/0403409), while its gaps are usually too narrow, and its spin splittings have had only one test against measurement (Sakano et al., arXiv:1205.3005)."}, "notes": ["The bands, and so the gap, were made self-consistent with spin–orbit coupling, with no atom moved.", "Coordinates of k are in the reciprocal axes of the conventional cell.", "The remaining notes are on the crystal's structure and ground state.", "The gap of a halide in r²SCAN+rVV10 is typically 25 to 35% too narrow, by our tests."], "values": {"r²SCAN_gap_without_the_coupling_eV": 2.9, "r²SCAN_gap_with_the_coupling_eV": 2.85, "valence_top_at": "near k = (0.37, −0.34, 0.86)", "conduction_bottom_at": "zone-boundary point k = (0.5, 0, 0.5)", "valence_spin_splitting_meV": 53, "valence_spin_splitting_coefficient_α_eV_Å": 0.22, "conduction_spin_splitting_meV": 0, "conduction_spin_splitting_coefficient_α_eV_Å": 0.06}, "structure": {"cell": {"a": 6.845, "c": 18.909}, "sites": [["Li", "3a", 0, 0, 0], ["Li", "3a", 0, 0, 0.4999], ["Cd", "3a", 0, 0, 0.1906], ["Ge", "3a", 0, 0, 0.6892], ["Br", "9b", 0.0121, 0.3246, 0.5925], ["Br", "9b", 0.0123, 0.6908, 0.0936]], "relaxed_in": "r²SCAN+rVV10", "starting_structure": "a calculated one from the Alexandria database"}, "ground_state": {"method": "r²SCAN+rVV10", "program": "dft", "energy_above_hull_meV_per_atom": 33, "magnetic_order": "none"}, "notes_on_the_results": {"notes": ["Without the coupling, neither edge is a threefold level that lies clear of the other bands, so no split-off energy is given.", "Spins at the valence edge: the band's two branches lie 53 meV apart. The edge lies 0.166 Å⁻¹ from the zone-boundary point k = (0, 0.5, 1), where time reversal makes them meet, and 23 meV higher than the band there. Near that point they part by 2αk, with a linear coefficient α of 0.22 eV Å roughly along [2 3 1], 0.09 roughly along [2 2 −1], and next to nothing at right angles to both. The spins mix Rashba's pattern with a radial one. Their component along any one axis makes up at most 86% of their squared length, with each direction of k weighted by its splitting squared. The points that are equivalent to it, or nearly, have other axes, and over them all the share is 46%. Rashba's pattern makes up 64% of the spins' squared length, with the same weights.", "Spins at the conduction edge: the band's two branches lie within 1 meV of each other. Near the zone-boundary point k = (0.5, 0, 0.5) they part by 2αk, with a linear coefficient α of 0.06 eV Å roughly along [1 0 0] and under 0.05 across it. The spins mix Rashba's pattern with Dresselhaus's. Their component along any one axis makes up at most 80% of their squared length, with each direction of k weighted by its splitting squared. The points that are equivalent to it, or nearly, have other axes, and over them all the share is 41%. Rashba's pattern makes up 45% of the spins' squared length, with the same weights."]}, "run_times": {"this_property": ["r²SCAN single point, 2 runs (10 atoms): 8 s (50 k-points) and 22 s (196 k-points) on 4 vCPUs (Intel Xeon).", "r²SCAN single point with band energies, 4 runs (10 atoms, 50 k-points): from 13 s (bands at 15 k-points) to 21 s (bands at 42 k-points) on 4 vCPUs (Intel Xeon), summing to 62 s.", "r²SCAN+SOC single point with band energies (10 atoms, 50 k-points, with a search for the band edges over many further k-points): 26 s on 16 vCPUs (Intel Xeon).", "Together these used 13 vCPU-minutes."]}}